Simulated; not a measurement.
{"formula": "Y2AgGe", "space_group": "P2_1/m", "property": "Bader charges", "method": {"name": "r²SCAN, with Bader's analysis of the density", "program": "our DFT code", "known_error": "In our tests on over 100 crystals, our DFT code's and VASP's mean charges of an element differed by 0.01 e in the median, and by about 0.3 e at most, in perchlorates, where our DFT code's match a calculation with all the electrons."}, "notes": ["A Bader charge is not an oxidation state: in a salt it's usually smaller, and in an alloy it also counts how the atoms share the space.", "Our own script averages the atoms' charges, and gives any maximum of the density on a bond between two like atoms of a non-metal or metalloid to those atoms.", "Electrons between the atoms, as in an electride, count as an atom's unless the density has a maximum there."], "caution": "The crystal's structure or ground state is in some doubt; see the notes after the results.", "values": {"mean_charges_e": {"Y": 1.6, "Ag": -1.37, "Ge": -1.83}, "mean_basin_volumes_Å3": {"Y": 17.6, "Ag": 29.2, "Ge": 31.6}}, "structure": {"cell": {"a": 5.99, "b": 4.359, "c": 7.805, "beta": 109.59}, "sites": [["Y", "2e", 0.2026, 0.25, 0.4239], ["Y", "2e", 0.2167, 0.25, 0.9311], ["Ag", "2e", 0.6502, 0.25, 0.7829], ["Ge", "2e", 0.6634, 0.25, 0.2919]], "relaxed_in": "r²SCAN", "starting_structure": "a calculated one from the Alexandria database"}, "ground_state": {"method": "r²SCAN", "program": "our DFT code", "energy_above_hull_meV_per_atom": 64, "magnetic_order": "ferromagnetic", "kind_of_order_is_decided_in_this_method": false}, "notes_on_the_results": {"notes": ["The remaining notes are on the crystal's structure and ground state.", "DFT often gives a metal weak moments that the real one lacks, so this one's may not be real."]}, "run_times": {"this_property": ["Our DFT code, r²SCAN single point with Bader charges (8 atoms, 480 k-points, spin-polarised): 32 s on 16 vCPUs (AMD EPYC)."]}}